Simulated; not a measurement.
{"formula": "MgSn2O5", "space_group": "Cmcm", "property": "phonon spectrum", "method": {"name": "harmonic phonons by finite displacements in r²SCAN", "program": "The DFT code for the forces and phonopy 4.13 for the interpolation, with our own scripts for the force constants and sums", "known_error": "In our tests of r²SCAN on insulators without moments, the highest optical frequency at Γ, without any longitudinal shift, was typically 1.3% from the measured one (91 crystals) and the entropy at 298 K 1.2% (62), with nine in ten within about 6 and 4%, but one soft polar mode was 30% too low."}, "notes": ["The force constants are from frozen waves at 6 distinct wavevectors, on a superlattice that is at least 7 Å across.", "The LO–TO splitting is from Born charges and ε∞ found by perturbation theory with r²SCAN.", "The optical frequencies at Γ are without the shift of the longitudinal modes.", "On a superlattice under 10 Å across the displacements may be off by 5% or more, since it has few of the long waves on which they rest.", "The sums over the modes are given whether or not the crystal survives to each temperature, and leave out anharmonicity and thermal expansion.", "An instability between the calculated wavevectors could be missed, as could a weak one to a uniform strain.", "The Debye temperature is that of a Debye spectrum with the same mean frequency, and can lie far from the usual one, which rests on the sound waves.", "The dispersion's lines are in the reciprocal axes of the conventional cell, and run from Γ up to the wave that doubles the primitive cell. A point with * is interpolated, which is least sure for the lowest branches, and can make a real mode imaginary. At ζ = 0 the longitudinal modes have their shift for that direction. On a superlattice under 10 Å across, a low mode with * can be off by half or more, as one was in our test of HfVGe.", "Wavevectors q are in the reciprocal axes of the conventional cell. After ≡ comes the shortest equivalent one.", "The values leave out spin–orbit coupling.", "The remaining notes are on the crystal's structure and ground state.", "The gap in r²SCAN is typically 20 to 30% too narrow, by our tests."], "values": {"has_imaginary_modes": false, "highest_frequency_cm-1": 767, "optical_frequencies_at_gamma_cm-1": [88, 93, 125, 138, 152, 155, 161, 166, 194, 203, 219, 225, 233, 247, 254, 263, 311, 314, 325, 353, 354, 356, 373, 374, 379, 380, 383, 390, 412, 426, 441, 514, 550, 583, 585, 594, 602, 627, 644, 672, 696, 706, 708, 752, 754], "highest_longitudinal_frequency_at_gamma_cm-1": 766, "frequencies_at_zone_boundary_cm-1": {"q = (0, 0, 1/2)": [57, 57, 59, 59, 105, 105, 139, 139, 156, 156, 182, 182, 222, 222, 226, 226, 241, 241, 309, 309, 344, 344, 349, 349, 363, 363, 376, 376, 382, 382, 402, 402, 435, 435, 560, 560, 598, 598, 599, 599, 649, 649, 707, 707, 707, 707, 753, 753], "q = (1, 0, 0) ≡ (0, 1, 0)": [58, 86, 108, 114, 134, 134, 141, 144, 144, 152, 154, 192, 206, 212, 228, 231, 235, 254, 270, 289, 301, 311, 333, 341, 346, 357, 373, 380, 381, 395, 434, 460, 487, 512, 547, 559, 579, 581, 588, 593, 601, 605, 706, 706, 708, 739, 756, 767], "q = (1, 0, 1/2) ≡ (0, 1, 1/2)": [81, 81, 115, 115, 133, 133, 135, 135, 152, 152, 167, 167, 211, 211, 221, 221, 247, 247, 297, 297, 303, 303, 332, 332, 364, 364, 374, 374, 376, 376, 456, 456, 492, 492, 555, 555, 583, 583, 595, 595, 597, 597, 707, 707, 719, 719, 764, 764], "q = (1/2, 1/2, 0)": [86, 105, 122, 131, 134, 144, 152, 171, 175, 186, 212, 212, 220, 223, 246, 272, 283, 286, 297, 303, 308, 311, 326, 330, 361, 376, 381, 386, 395, 397, 424, 425, 462, 474, 479, 479, 514, 554, 567, 571, 648, 663, 713, 714, 719, 726, 742, 755], "q = (1/2, 1/2, 1/2)": [101, 101, 130, 130, 134, 134, 157, 157, 187, 187, 214, 214, 226, 226, 255, 255, 282, 282, 293, 293, 308, 308, 329, 329, 374, 374, 381, 381, 407, 407, 416, 416, 470, 470, 490, 490, 517, 517, 577, 577, 654, 654, 712, 712, 724, 724, 750, 750]}, "dispersion_cm-1": {"(ζ, 0, 0)": {"ζ = 0": [0, 0, 0, 88, 93, 125, 138, 152, 155, 161, 166, 194, 203, 219, 225, 233, 254, 263, 275, 311, 314, 325, 353, 354, 356, 374, 379, 380, 383, 390, 412, 426, 441, 447, 514, 550, 583, 585, 594, 627, 644, 672, 696, 706, 708, 734, 752, 754], "ζ = 1/2*": [98, 107, 129, 131, 133, 144, 155, 160, 166, 175, 201, 222, 224, 233, 238, 262, 293, 294, 300, 302, 312, 313, 325, 331, 368, 372, 378, 389, 392, 397, 399, 441, 463, 473, 478, 481, 513, 554, 567, 571, 648, 663, 714, 716, 718, 724, 743, 755], "ζ = 1": [58, 86, 108, 114, 134, 134, 141, 144, 144, 152, 154, 192, 206, 212, 228, 231, 235, 254, 270, 289, 301, 311, 333, 341, 346, 357, 373, 380, 381, 395, 434, 460, 487, 512, 547, 559, 579, 581, 588, 593, 601, 605, 706, 706, 708, 739, 756, 767]}, "(0, ζ, 0)": {"ζ = 0": [0, 0, 0, 88, 93, 125, 138, 152, 155, 162, 166, 194, 203, 219, 225, 233, 247, 254, 263, 311, 314, 327, 353, 356, 361, 373, 374, 379, 380, 383, 391, 426, 441, 514, 537, 550, 583, 585, 594, 602, 634, 644, 672, 706, 708, 752, 754, 766], "ζ = 1/2*": [38, 56, 99, 113, 114, 127, 137, 141, 141, 154, 157, 185, 212, 226, 227, 231, 238, 251, 267, 305, 311, 314, 337, 343, 361, 362, 373, 379, 381, 392, 407, 447, 468, 514, 543, 550, 580, 587, 593, 602, 613, 618, 692, 706, 708, 745, 756, 766], "ζ = 1": [58, 86, 108, 114, 134, 134, 141, 144, 144, 152, 154, 192, 206, 212, 228, 231, 235, 254, 270, 289, 301, 311, 333, 341, 346, 357, 373, 380, 381, 395, 434, 460, 487, 512, 547, 559, 579, 581, 588, 593, 601, 605, 706, 706, 708, 739, 756, 767]}, "(0, 0, ζ)": {"ζ = 0": [0, 0, 0, 91, 93, 125, 138, 152, 155, 161, 166, 194, 203, 219, 225, 233, 247, 254, 311, 314, 325, 336, 353, 354, 356, 373, 379, 380, 381, 383, 390, 412, 426, 441, 550, 567, 583, 594, 602, 627, 644, 648, 696, 706, 708, 716, 752, 754], "ζ = 1/4*": [29, 31, 55, 80, 83, 129, 140, 143, 152, 163, 167, 196, 205, 220, 224, 236, 246, 246, 308, 312, 333, 341, 351, 352, 359, 370, 374, 379, 383, 387, 392, 409, 429, 440, 553, 566, 586, 595, 601, 616, 648, 648, 699, 707, 708, 713, 752, 754], "ζ = 1/2": [57, 57, 59, 59, 105, 105, 139, 139, 156, 156, 182, 182, 222, 222, 226, 226, 241, 241, 309, 309, 344, 344, 349, 349, 363, 363, 376, 376, 382, 382, 402, 402, 435, 435, 560, 560, 598, 598, 599, 599, 649, 649, 707, 707, 707, 707, 753, 753]}}, "density_of_states": {"bin_width_cm-1": 40, "percent_of_modes": [0, 2, 6, 10, 6, 7, 6, 9, 6, 9, 5, 4, 4, 4, 5, 2, 3, 6, 6, 1]}, "mean_frequency_cm-1": 376, "mean_frequency_by_element_cm-1": {"Mg": 317, "Sn": 213, "O": 453}, "debye_temperature_of_the_mean_frequency_K": 721, "widest_gap_cm-1": 0, "zero_point_energy_meV_per_atom": 69.9, "vibrational_free_energy_meV_per_atom": {"50 K": 70, "100 K": 69, "200 K": 61, "298 K": 46, "600 K": -36, "1000 K": -199}, "vibrational_entropy_J_per_K_mol_atoms": {"50 K": 0.9, "100 K": 3.9, "200 K": 11.4, "298 K": 18.0, "600 K": 32.8, "1000 K": 44.9}, "isochoric_heat_capacity_J_per_K_mol_atoms": {"50 K": 2.3, "100 K": 7.1, "200 K": 14.5, "298 K": 18.7, "600 K": 23.0, "1000 K": 24.2}, "isochoric_specific_heat_at_298_K_J_per_g_K": 0.437, "mean_on_site_force_constant_N_per_m": {"Mg": 162, "Sn": 431, "O": 229}, "rms_displacement_along_one_axis_at_298_K_Å": {"Mg": 0.077, "Sn": 0.059, "O": 0.084}, "rms_displacement_along_one_axis_at_0_K_Å": {"Mg": 0.051, "Sn": 0.03, "O": 0.056}, "rms_displacement_by_axis_at_298_K_Å": {"Mg": {"a": 0.088, "b": 0.074, "c": 0.067}, "Sn": {"a": 0.059, "b": 0.06, "c": 0.059}, "O": {"a": 0.099, "b": 0.075, "c": 0.076}}}, "structure": {"cell": {"a": 3.941, "b": 10.319, "c": 10.214}, "sites": [["Mg", "4c", 0, 0.1877, 0.25], ["Sn", "8f", 0, 0.1356, 0.5666], ["O", "4c", 0, 0.7745, 0.25], ["O", "8f", 0, 0.0516, 0.1151], ["O", "8f", 0, 0.3059, 0.0642]], "relaxed_in": "r²SCAN", "starting_structure": "a calculated one from the Materials Project"}, "ground_state": {"method": "r²SCAN", "program": "dft", "energy_above_hull_meV_per_atom": 57, "magnetic_order": "none"}, "notes_on_the_results": {"notes": ["The zone's boundary is listed only where a wave doubles the cell. The softest mode there has 72% of its kinetic energy on Sn and 22% on O, and moves the atoms mostly along b.", "The spectrum has no gap wider than 6 cm⁻¹."]}, "run_times": {"this_property": ["r²SCAN single point (16 atoms, 96 k-points): 16 s on 4 vCPUs (AMD EPYC).", "r²SCAN single point, 65 runs: from 9 s (16 atoms, 96 k-points) to 52 s (32 atoms, 48 k-points) on 16 vCPUs, summing to 21 min.", "r²SCAN DFPT permittivity and Born charges with their ground state (16 atoms, 80 k-points, further k-points of its own for the field's response): 52 s on 4 vCPUs (Intel Xeon 6975P-C).", "phonopy, phonon spectrum and thermal properties from given force constants (16 atoms): 5 s on 4 vCPUs (AMD EPYC).", "phonopy, phonon density of states from given force constants (16 atoms): 3 s on 4 vCPUs (AMD EPYC).", "phonopy, phonon dispersion from given force constants (16 atoms): 2 s on 4 vCPUs (AMD EPYC).", "Together these used 5.8 vCPU-hours."]}}